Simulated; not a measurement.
{"formula": "Li2AlRhO4", "space_group": "C2/m", "property": "relaxed structure and formation energy", "method": {"name": "r²SCAN", "program": "dft", "known_error": "On oxides and halides in our tests, it missed measured formation enthalpies by 0.07 eV per atom and volumes by 1% on average. Its competing phases and elements may have used any of our builds. Put on one zero, their energies agreed within 0.13 meV per atom in nine of ten, but about one magnetic run in fifty ended in another state."}, "notes": ["A learned potential took the relaxation's first steps, and DFT finished it. No distortion of lower symmetry was looked for, except any that an order of spins or orbitals brings, so the crystal may be unstable against one.", "The hull is built from a list of measured and predicted phases of these elements, in the same method. Most of those were relaxed by a learned potential and then loosely by DFT, which in a few left the potential's cell as it was.", "In our tests the cohesive energies of 22 transition metals missed by 0.4 eV per atom on average, and a compound carries its elements' errors in proportion.", "A label such as O1 counts that element's sites, in the structure's order.", "The formation energy is relative to bcc Li, fcc Al, fcc Rh and O₂ molecules.", "Our list of phases has no other structure of this formula, so none was compared.", "In our tests on compounds of Rh, Ir, Pd, Pt or Au with oxygen or a halogen, the gap in r²SCAN was typically 30 to 50% narrower than HSE06's, which may itself be too wide."], "structure": {"cell": {"a": 9.635, "b": 2.89, "c": 5.089, "beta": 100.28}, "sites": [["Li", "4i", 0.2454, 0, 0.7524], ["Al", "2a", 0, 0, 0], ["Rh", "2d", 0, 0.5, 0.5], ["O", "4i", 0.1134, 0, 0.3474], ["O", "4i", 0.3906, 0, 0.1138]], "relaxed_in": "r²SCAN", "before_relaxation": {"source": "a calculated one, made by putting other elements into a structure from the Materials Project or the Crystallography Open Database and relaxing it with the learned potential PET-OMat", "space_group": "C2/m", "cell": {"a": 9.78, "b": 2.922, "c": 5.126, "beta": 100.07}, "sites": [["Li", "4i", 0.2447, 0, 0.7528], ["Al", "2a", 0, 0, 0], ["Rh", "2d", 0, 0.5, 0.5], ["O", "4i", 0.1124, 0, 0.347], ["O", "4i", 0.3907, 0, 0.1142]]}}, "values": {"formation_energy_eV_per_atom": -2.19, "energy_above_hull_meV_per_atom": 7, "cohesive_energy_eV_per_atom": 5.13, "band_gap_eV": 2.02, "gap_is_direct": false, "least_direct_gap_eV": 2.17, "density_g_per_cm3": 4.95, "volume_Å3_per_atom": 8.71, "magnetic_order": "none", "dimensions_of_bonding": 3, "is_polar": false, "nearest_neighbours_Å": {"Al–O": 1.91, "Rh–O": 2.05, "Li–O": 2.1}, "neighbours": {"Li": "6 O at 2.10 to 2.22 Å [LiO₆ octahedron, angles 82 to 94°]", "Al": "6 O (2 at 1.91 and 4 at 1.94 Å) [AlO₆ octahedron, angles 84 to 96°]", "Rh": "6 O (4 at 2.05 and 2 at 2.06 Å) [RhO₆ octahedron, angles 82 to 98°]", "O1": "1 Al at 1.91 Å, 2 Rh at 2.05 Å and 3 Li (2 at 2.11 and 1 at 2.22 Å)", "O2": "2 Al at 1.94 Å, 1 Rh at 2.06 Å and 3 Li (1 at 2.10 and 2 at 2.14 Å)"}, "shortest_distances_of_other_pairs_Å": {"Li–Al": 2.87, "Li–Rh": 2.87, "Li–Li": 2.89, "Al–Al": 2.89, "Rh–Rh": 2.89, "Al–Rh": 2.93}, "lowest_mixture_of_other_formulas": [{"formula": "LiAlO2", "space_group": "R-3m", "share_of_atoms": 0.5, "formation_energy_eV_per_atom": -2.968, "structure_is_from": "the Materials Project"}, {"formula": "LiRhO2", "space_group": "R-3m", "share_of_atoms": 0.5, "formation_energy_eV_per_atom": -1.425, "structure_is_from": "the Materials Project"}], "energy_above_that_mixture_meV_per_atom": 7}, "notes_on_the_results": {"notes": ["Through its 6 O, Li shares edges with 6 Li, 3 Al and 3 Rh, and corners with 3 Al and 3 Rh. Through its 6 O, Al shares edges with 6 Li, 2 Al and 4 Rh, and corners with 6 Li. Through its 6 O, Rh shares edges with 6 Li, 4 Al and 2 Rh, and corners with 6 Li.", "No moments survive from a start with parallel spins.", "The band gap is indirect, from the zone-boundary point k = (0.5, 0.5, 0) to the zone-boundary point k = (1, 0, −0.5). The least direct gap lies at the zone-boundary point k = (0, 0, 0.5). Here k is in the reciprocal axes of the conventional cell."]}, "run_times": {"relaxation_and_ground_state": ["r²SCAN single point, 2 runs (8 atoms): 10 s (128 k-points, spin-polarised) and 15 s (588 k-points) on 4 vCPUs (Intel Xeon).", "r²SCAN relaxation (8 atoms, 128 k-points, 6 steps): 10 s on 4 vCPUs (Intel Xeon).", "r²SCAN single point with band energies, 2 runs (8 atoms, 128 k-points): 8 s (bands at 49 k-points) and 15 s (bands at 216 k-points) on 4 vCPUs (Intel Xeon).", "Together these used 3.9 vCPU-minutes."]}}